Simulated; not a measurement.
{"formula": "Ba2ScAlTe5", "space_group": "Cmc2_1", "property": "electronic permittivity and Born charges", "method": {"name": "HSE06 perturbation theory, with the ions held, on the structure from r²SCAN+rVV10", "program": "dft", "known_error": "In our tests of HSE06 on 19 crystals without moments, the electronic permittivity was typically 2% from the measured one, and at worst 35% too low."}, "notes": ["The indices and the reflectance, at normal incidence, hold well below the gap and above the vibrations, and the polarisability is by Clausius and Mossotti's relation. A single permittivity is a mean over directions, and the single index and the reflectance follow from the mean electronic permittivity. The principal indices are listed lowest first, and the birefringence is their spread.", "Tensors have x along a and y in the plane of a and b, and a Born tensor is that of the atom at its site's listed position, with a row for each direction of the field. An element's sites are numbered in the structure's order.", "The structure's stability wasn't tested in HSE06.", "The values leave out spin–orbit coupling.", "The remaining notes are on the crystal's structure and ground state.", "The gap in r²SCAN+rVV10 is typically 20 to 30% too narrow, by our tests.", "With spin–orbit coupling a gap in r²SCAN+rVV10 is usually too narrow, so it needn't be nearer the real one than the gap without."], "caution": "Some of these results are doubtful; see the notes after them.", "values": {"electronic_permittivity": 6.91, "refractive_index": 2.63, "principal_refractive_indices": [2.584, 2.597, 2.703], "birefringence": 0.119, "reflectance_below_the_gap": 0.201, "electronic_polarisability_Å3_per_formula_unit": 48.9, "electronic_permittivity_tensor": [[7.31, 0, 0], [0, 6.68, 0], [0, 0, 6.74]], "born_charges_e": [{"site": "Ba1", "mean": 2.68, "tensor": [[2.45, 0, 0], [0, 2.62, 0.53], [0, 0.43, 2.97]]}, {"site": "Ba2", "mean": 2.85, "tensor": [[2.65, 0, 0], [0, 2.87, -0.48], [0, 0.03, 3.02]]}, {"site": "Sc", "mean": 3.38, "tensor": [[4.51, 0, 0], [0, 3.25, -0.21], [0, -0.23, 2.39]]}, {"site": "Al", "mean": 2.32, "tensor": [[2.73, 0, 0], [0, 2.22, 0.46], [0, 0.46, 2.02]]}, {"site": "Te1", "mean": -1.94, "tensor": [[-2.57, 0, 0], [0, -1.98, 0.04], [0, 0.05, -1.28]]}, {"site": "Te2", "mean": -2.52, "tensor": [[-3.42, 0, 0], [0, -1.52, 0.07], [0, 0.02, -2.61]]}, {"site": "Te3", "mean": -2.27, "tensor": [[-2.52, 0, 0], [0, -2.19, -0.02], [0, -0.13, -2.1]]}, {"site": "Te4", "mean": -2.41, "tensor": [[-2.04, 0, 0], [0, -2.77, -0.04], [0, -0.09, -2.43]]}, {"site": "Te5", "mean": -2.09, "tensor": [[-1.8, 0, 0], [0, -2.51, -0.14], [0, -0.18, -1.97]]}]}, "structure": {"cell": {"a": 4.408, "b": 19.972, "c": 14.038}, "sites": [["Ba", "4a", 0, 0.1219, 0], ["Ba", "4a", 0, 0.1288, 0.3675], ["Sc", "4a", 0, 0.2065, 0.6626], ["Al", "4a", 0, 0.4367, 0.2573], ["Te", "4a", 0, 0.0496, 0.6493], ["Te", "4a", 0, 0.2952, 0.0271], ["Te", "4a", 0, 0.3093, 0.3109], ["Te", "4a", 0, 0.3479, 0.6819], ["Te", "4a", 0, 0.5004, 0.4161]], "relaxed_in": "r²SCAN+rVV10", "starting_structure": "a calculated one from the Alexandria database"}, "ground_state": {"method": "r²SCAN+rVV10", "program": "dft", "energy_above_hull_meV_per_atom": 7, "magnetic_order": "none"}, "notes_on_the_results": {"notes": ["Those differ slightly, which adds to the error of any difference between the runs, and can by itself fail a check.", "The field's k-mesh was a little too coarse. So HSE06's response is corrected by two thirds of the change that r²SCAN shows from that mesh to a converged one, since HSE06's electronic permittivity changed by about that share in our tests. Uncorrected, the mean electronic permittivity is 6.82.", "Where the gap without exact exchange is narrow or closed, as it is here, HSE06's electronic permittivity can be far off."]}, "run_times": {"this_property": ["HSE06 single point (18 atoms, 20 k-points): 89 s on 16 vCPUs (Intel Xeon).", "HSE06 DFPT permittivity and Born charges with their ground state (18 atoms, 20 k-points): 65 min on 32 vCPUs (Intel Xeon).", "r²SCAN DFPT permittivity and Born charges with their ground state (18 atoms, 20 k-points): 6.0 min on 16 vCPUs (Intel Xeon).", "r²SCAN DFPT permittivity and Born charges with their ground state (18 atoms, 81 k-points, further k-points of its own for the field's response): 3.1 min on 16 vCPUs (Intel Xeon).", "Together these used 37 vCPU-hours."]}}